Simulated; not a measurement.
{"material": "amorphous Sc₀.₉Lu₀.₁O₁.₅ on GaN", "family": "amorphous insulators on GaN and silicon carbide", "design": {"channel": "GaN", "host": "Sc", "guest": "Lu", "share": 0.1, "nitrogen": 0}, "what": "one cell of amorphous Sc₀.₉Lu₀.₁O₁.₅", "formula": "Lu4Sc38O63", "method": "Quenched from the melt with the learned potential PET-MAD, which also gave the vibrations, and relaxed with its cell in r²SCAN (our DFT code). The gap with vibrations is from one snapshot, so its difference from the gap at rest is noisy. A gap is at Γ. It passes over one filled level for every 20 anions, and up to as many empty ones that are spread over fewer than ten atoms. Our DFT code is version 0.2.0, and VASP is version 6.6.1, in our patched build r10. PET-MAD gives forces in two ways, as the gradient of its energy and by a quicker direct prediction, which needn't agree with it. This cell was quenched with the gradient, and the glasses in the method's own check against measurements with the direct forces. The optical permittivity is from r²SCAN in VASP.", "check_against_measurements": {"summary": "Barriers for holes were compared with 18 photoemission values from three groups, mostly of simple oxides on GaN. A change of insulator within one group's values was 0.63 eV off, against 1.03 eV for predicting no change, but among the metal oxides alone it was hardly better than predicting no change. Barriers for electrons failed the same check (1.6 eV off, no better than no change), and oxynitrides, the interface's own dipole and the other properties are unchecked.", "properties": {"barrier for holes": {"bar": "missed, with an error in a change of 0.63 eV, where 0.5 was allowed and predicting no change gives 1.03", "least_change_taken_as_resolved": "0.65 eV"}}, "failed": {"barrier for electrons": "an error in a change of 1.63 eV, against a bar of 0.50 and 1.60 for predicting no change"}}, "known_limit": "Against 12 measured cases on GaN and SiC, ten of this method's conduction edges were within about 0.8 eV, as often high as low. MgO's was about 3 eV too low, and that of an oxide of Al and Ti 1.5 eV too high. So a change in the barrier for electrons between insulators was no better than predicting none.", "caveats": ["By our own rule, a cell is partly crystallised if its cations' strongest Bragg peak is over half a perfect crystal's. Glassy ones have 0.15 to 0.4 of it, and some lie between.", "The hybrid's gaps of these glasses can miss those of real films by about 2 eV either way. Silica's is 9.9 eV against a measured 8.9 (Afanas'ev and Stesmans, 2000), and MgO's barriers on GaN are 2.3 eV for holes and 0.1 for electrons, against a measured 1.2 and 2.8 (Supardan and colleagues, 2019)."], "quench_ps": 14.4, "partly_crystallised": false, "density_g_cm3": 4.316, "optical_permittivity_zz": 4.128, "gap_ev": {"r2scan": 4.287, "hse06": 5.526, "dielectric_dependent_pbe0": 6.211, "dielectric_dependent_pbe0_with_vibrations": 5.996}, "cations": {"Lu": {"anions_around": 6.5, "median_bond_angstrom": 2.263}, "Sc": {"anions_around": 5.921, "median_bond_angstrom": 2.108}}, "largest_force_left_ev_angstrom": 0.02, "structure_from_learned_potential": {"lattice_angstrom": [[10.962, 0.0, 0.0], [0.0, 10.962, 0.0], [0.0, 0.0, 10.962]], "sites_fractional": [["O", 0.6966, 0.2069, 0.5115], ["Lu", 0.0286, 0.3395, 0.9986], ["Sc", 0.1824, 0.6968, 0.3876], ["Sc", 0.2251, 0.4015, 0.2122], ["Sc", 0.097, 0.9464, 0.5924], ["Sc", 0.2853, 0.1752, 0.415], ["O", 0.6713, 0.6048, 0.901], ["O", 0.448, 0.2172, 0.0283], ["O", 0.5035, 0.6763, 0.7384], ["O", 0.3599, 0.2419, 0.2628], ["O", 0.9911, 0.1777, 0.8584], ["O", 0.9309, 0.2611, 0.591], ["Sc", 0.3769, 0.1184, 0.6632], ["Sc", 0.1965, 0.8827, 0.1781], ["O", 0.123, 0.6599, 0.6811], ["Sc", 0.763, 0.3451, 0.6256], ["Lu", 0.456, 0.6313, 0.9256], ["Sc", 0.6739, 0.6001, 0.7142], ["Lu", 0.9474, 0.6118, 0.2211], ["Sc", 0.7934, 0.3139, 0.1806], ["O", 0.7095, 0.7471, 0.6147], ["O", 0.1546, 0.8484, 0.0005], ["O", 0.3263, 0.5461, 0.6163], ["O", 0.8941, 0.9738, 0.9672], ["O", 0.8432, 0.4723, 0.4987], ["Sc", 0.8454, 0.8545, 0.6776], ["Sc", 0.5209, 0.852, 0.1292], ["O", 0.6884, 0.8942, 0.0939], ["O", 0.3197, 0.7701, 0.2773], ["Sc", 0.4995, 0.3283, 0.1746], ["O", 0.9109, 0.0263, 0.6655], ["O", 0.0611, 0.7756, 0.2739], ["Sc", 0.6362, 0.8099, 0.4454], ["O", 0.4021, 0.96, 0.7463], ["O", 0.3472, 0.3072, 0.5544], ["Sc", 0.2331, 0.4403, 0.4962], ["O", 0.2554, 0.0202, 0.3197], ["Sc", 0.0107, 0.1149, 0.2599], ["Sc", 0.6105, 0.0973, 0.3928], ["O", 0.6362, 0.3769, 0.0571], ["O", 0.8444, 0.5179, 0.7232], ["O", 0.2575, 0.0937, 0.917], ["O", 0.7933, 0.4909, 0.2384], ["Sc", 0.6019, 0.2558, 0.9149], ["Sc", 0.861, 0.1132, 0.5039], ["O", 0.0689, 0.559, 0.9019], ["O", 0.5461, 0.6665, 0.3907], ["O", 0.5559, 0.4469, 0.2977], ["O", 0.2803, 0.5372, 0.3481], ["Sc", 0.9735, 0.599, 0.591], ["Sc", 0.981, 0.3695, 0.4415], ["O", 0.4373, 0.0837, 0.4872], ["O", 0.4556, 0.2438, 0.7745], ["O", 0.7164, 0.9229, 0.7978], ["Sc", 0.1947, 0.5103, 0.7727], ["Sc", 0.0987, 0.7497, 0.8484], ["O", 0.5393, 0.6636, 0.1154], ["Sc", 0.4383, 0.5917, 0.263], ["Sc", 0.5537, 0.8569, 0.7414], ["O", 0.0955, 0.4217, 0.6184], ["O", 0.4926, 0.8289, 0.9332], ["O", 0.8935, 0.9835, 0.2357], ["Sc", 0.3347, 0.7267, 0.6526], ["O", 0.1953, 0.1162, 0.611], ["O", 0.2354, 0.8247, 0.5172], ["O", 0.9189, 0.2035, 0.1117], ["O", 0.4824, 0.839, 0.5581], ["O", 0.6639, 0.1783, 0.2307], ["O", 0.9043, 0.7489, 0.8201], ["O", 0.205, 0.2824, 0.0709], ["Sc", 0.3241, 0.912, 0.9101], ["Sc", 0.0767, 0.0247, 0.942], ["Sc", 0.8201, 0.099, 0.8293], ["Sc", 0.3807, 0.9068, 0.4106], ["O", 0.0616, 0.4641, 0.1667], ["O", 0.1248, 0.0505, 0.126], ["O", 0.3764, 0.4687, 0.1278], ["O", 0.3751, 0.4602, 0.8433], ["O", 0.1525, 0.3069, 0.3784], ["O", 0.7972, 0.7175, 0.3553], ["O", 0.3619, 0.9478, 0.0966], ["O", 0.8564, 0.4301, 0.0085], ["O", 0.5415, 0.9252, 0.3162], ["Sc", 0.9084, 0.8641, 0.3726], ["Sc", 0.318, 0.2841, 0.9142], ["Lu", 0.6901, 0.5385, 0.3992], ["Sc", 0.4463, 0.4078, 0.6721], ["O", 0.7294, 0.2564, 0.7783], ["O", 0.6974, 0.1222, 0.9666], ["O", 0.1159, 0.9195, 0.7755], ["O", 0.6113, 0.4612, 0.6109], ["O", 0.8967, 0.2425, 0.3447], ["O", 0.8483, 0.6755, 0.0604], ["Sc", 0.7888, 0.8262, 0.9577], ["Sc", 0.7757, 0.0515, 0.1146], ["O", 0.0541, 0.5621, 0.424], ["O", 0.9681, 0.797, 0.5476], ["Sc", 0.3025, 0.1237, 0.122], ["Sc", 0.886, 0.5676, 0.896], ["Sc", 0.076, 0.2385, 0.7016], ["Sc", 0.6969, 0.5522, 0.0808], ["O", 0.1607, 0.3371, 0.8314], ["O", 0.7494, 0.9665, 0.4549], ["O", 0.0132, 0.0229, 0.4356], ["O", 0.2897, 0.7165, 0.8389]]}, "structure_after_r2scan": {"lattice_angstrom": [[11.026, -0.023, 0.097], [-0.023, 10.927, 0.139], [0.097, 0.139, 10.912]], "sites_fractional": [["O", 0.6989, 0.2065, 0.5123], ["Lu", 0.0314, 0.3408, 0.9963], ["Sc", 0.1825, 0.6987, 0.3892], ["Sc", 0.2245, 0.403, 0.2124], ["Sc", 0.0961, 0.9453, 0.5908], ["Sc", 0.283, 0.1764, 0.4196], ["O", 0.6746, 0.6067, 0.9025], ["O", 0.4465, 0.2177, 0.0309], ["O", 0.502, 0.6718, 0.7416], ["O", 0.3567, 0.249, 0.2645], ["O", 0.9918, 0.1779, 0.8551], ["O", 0.9333, 0.2611, 0.5863], ["Sc", 0.3727, 0.1177, 0.6677], ["Sc", 0.1974, 0.8827, 0.176], ["O", 0.1217, 0.662, 0.6833], ["Sc", 0.7645, 0.3426, 0.6228], ["Lu", 0.45, 0.6251, 0.9311], ["Sc", 0.6724, 0.5989, 0.7161], ["Lu", 0.9455, 0.6114, 0.2241], ["Sc", 0.7968, 0.3145, 0.1771], ["O", 0.7039, 0.7529, 0.6204], ["O", 0.1574, 0.8473, 0.0003], ["O", 0.325, 0.5485, 0.6141], ["O", 0.8946, 0.9747, 0.9676], ["O", 0.8449, 0.4725, 0.4969], ["Sc", 0.8448, 0.8534, 0.679], ["Sc", 0.519, 0.8526, 0.1282], ["O", 0.6874, 0.8925, 0.0952], ["O", 0.3229, 0.7731, 0.2779], ["Sc", 0.4969, 0.3336, 0.1727], ["O", 0.911, 0.0253, 0.6644], ["O", 0.0625, 0.7762, 0.2741], ["Sc", 0.6359, 0.81, 0.4447], ["O", 0.403, 0.9534, 0.7418], ["O", 0.3449, 0.3081, 0.5569], ["Sc", 0.2314, 0.4416, 0.4976], ["O", 0.2598, 0.0259, 0.3145], ["Sc", 0.0097, 0.114, 0.254], ["Sc", 0.6118, 0.0973, 0.3954], ["O", 0.6349, 0.3788, 0.0546], ["O", 0.8436, 0.5232, 0.7222], ["O", 0.2585, 0.0942, 0.9033], ["O", 0.7909, 0.4897, 0.2399], ["Sc", 0.6018, 0.2552, 0.9156], ["Sc", 0.863, 0.1132, 0.5011], ["O", 0.0659, 0.552, 0.9042], ["O", 0.5473, 0.6664, 0.3898], ["O", 0.5527, 0.4476, 0.2979], ["O", 0.2778, 0.5385, 0.345], ["Sc", 0.9752, 0.5956, 0.5929], ["Sc", 0.9811, 0.3716, 0.4334], ["O", 0.4351, 0.0841, 0.4892], ["O", 0.4579, 0.243, 0.7728], ["O", 0.7173, 0.9224, 0.8012], ["Sc", 0.1956, 0.5117, 0.7736], ["Sc", 0.0984, 0.7484, 0.8503], ["O", 0.5399, 0.665, 0.1166], ["Sc", 0.4382, 0.594, 0.2655], ["Sc", 0.5565, 0.8532, 0.7438], ["O", 0.0934, 0.4261, 0.6214], ["O", 0.491, 0.8259, 0.9327], ["O", 0.8943, 0.9814, 0.2342], ["Sc", 0.3384, 0.7293, 0.6529], ["O", 0.1939, 0.1157, 0.6067], ["O", 0.2354, 0.8272, 0.5165], ["O", 0.9195, 0.2008, 0.1074], ["O", 0.4809, 0.8352, 0.5561], ["O", 0.6677, 0.1774, 0.2321], ["O", 0.9066, 0.7506, 0.8236], ["O", 0.2052, 0.2825, 0.0721], ["Sc", 0.325, 0.9117, 0.9093], ["Sc", 0.0773, 0.0249, 0.9388], ["Sc", 0.8208, 0.0983, 0.8298], ["Sc", 0.3815, 0.9096, 0.4104], ["O", 0.0566, 0.4588, 0.1747], ["O", 0.127, 0.0495, 0.1222], ["O", 0.3775, 0.4761, 0.1233], ["O", 0.3754, 0.4575, 0.8426], ["O", 0.1541, 0.31, 0.3826], ["O", 0.7981, 0.7153, 0.3594], ["O", 0.3623, 0.9507, 0.0931], ["O", 0.8565, 0.4268, 0.012], ["O", 0.5427, 0.928, 0.3162], ["Sc", 0.9096, 0.8623, 0.3738], ["Sc", 0.318, 0.279, 0.9115], ["Lu", 0.6867, 0.5351, 0.4023], ["Sc", 0.4453, 0.4095, 0.67], ["O", 0.7323, 0.2579, 0.7803], ["O", 0.6958, 0.1206, 0.9682], ["O", 0.1148, 0.9191, 0.7752], ["O", 0.6132, 0.4611, 0.6092], ["O", 0.8994, 0.2426, 0.3404], ["O", 0.8481, 0.6728, 0.0618], ["Sc", 0.7896, 0.8263, 0.9598], ["Sc", 0.7742, 0.0504, 0.1169], ["O", 0.0553, 0.5633, 0.4237], ["O", 0.9674, 0.7958, 0.5489], ["Sc", 0.304, 0.1254, 0.131], ["Sc", 0.8835, 0.567, 0.897], ["Sc", 0.0774, 0.2405, 0.6981], ["Sc", 0.6939, 0.5539, 0.0843], ["O", 0.164, 0.3351, 0.8288], ["O", 0.7498, 0.9671, 0.4542], ["O", 0.0143, 0.0222, 0.4319], ["O", 0.2876, 0.7104, 0.8409]]}, "run_times": ["r²SCAN and HSE06 on the channel's crystal in our DFT code (4 atoms): 11 s on 16 vCPUs (Intel Xeon).", "melt and quench of the insulator on the channel with PET-MAD, 10 runs (287 atoms): 831 to 2,193 s each on 16 vCPUs (AMD EPYC, Intel Xeon).", "r²SCAN relaxation of the stack in our DFT code, 10 runs (377 atoms): 356 to 1,057 s each on 16 vCPUs (AMD EPYC, Intel Xeon).", "melt, quench and vibrations of the glass with PET-MAD, on its energy's gradient, 6 runs (105 atoms): 2,833 to 3,141 s each on 4 vCPUs (AMD EPYC).", "r²SCAN relaxation of the glass in our DFT code, 6 runs (105 atoms): 116 to 1,113 s each on 16 vCPUs (AMD EPYC, Intel Xeon).", "levels of the glass in our DFT code, once with HSE06 and twice with dielectric-dependent PBE0, 6 runs (105 atoms): 228 to 482 s each on 16 vCPUs (AMD EPYC, Intel Xeon)."]}